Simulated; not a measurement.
{"formula": "RbGa3", "space_group": "I-4m2", "property": "electronic permittivity and Born charges", "method": {"name": "HSE06 perturbation theory, with the ions held, on the structure from r²SCAN", "program": "dft", "known_error": "In our tests of HSE06 on 19 crystals without moments, the electronic permittivity was typically 2% from the measured one, and at worst 35% too low."}, "notes": ["The structure's stability wasn't tested in HSE06."], "caution": "Some of these results are doubtful; see the notes after them.", "structure": {"cell": {"a": 6.296, "c": 14.94}, "sites": [["Rb", "2a", 0, 0, 0], ["Rb", "4f", 0, 0.5, 0.1278], ["Ga", "2b", 0, 0, 0.5], ["Ga", "8i", 0.2071, 0, 0.2236], ["Ga", "8i", 0.3068, 0, 0.3911]], "relaxed_in": "r²SCAN", "starting_structure": "a calculated one from the Materials Project"}, "values": {"electronic_permittivity": null, "refractive_index": null, "principal_refractive_indices": null, "birefringence": null, "reflectance_below_the_gap": null, "electronic_polarisability_Å3_per_formula_unit": null, "electronic_permittivity_tensor": null, "born_charges_e": null}, "ground_state": {"method": "r²SCAN", "program": "dft", "energy_above_hull_meV_per_atom": 0, "magnetic_order": "none"}, "notes_on_the_results": {"notes": ["Those differ slightly, which adds to the error of any difference between the runs, and can by itself fail a check.", "The numbers that follow are only as calculated, and are too unsure to count as results. The response to a field didn't converge with the k-points of our usual mesh, and no finer one was run.", "Electronic permittivity ε∞, with the ions held: 20.30 in the plane of a and b and 16.74 along c, with a mean of 19.11. Well below the gap and above the vibrations, the mean gives a refractive index of 4.372, and the birefringence is 0.414, with the lower index for a field along c.", "Born charges in e, as means over directions: Rb1 +1.02, Rb2 +1.32 (principal values +1.12, +1.32 and +1.53), Ga1 +0.32, Ga2 +0.03 (principal values −0.75, −0.34 and +1.16), Ga3 −1.02 (principal values −1.95, −1.78 and +0.67).", "Where the gap without exact exchange is narrow or closed, as it is here, HSE06's electronic permittivity can be far off.", "The remaining notes are on the crystal's structure and ground state.", "In r²SCAN, a gap as narrow as this crystal's is often half the real one, or less."]}, "run_times": {"this_property": ["HSE06 single point (12 atoms, 32 k-points): 16 s on 16 vCPUs (AMD EPYC).", "HSE06 DFPT permittivity and Born charges with their ground state (12 atoms, 32 k-points): 11 min on 32 vCPUs (Intel Xeon).", "r²SCAN DFPT permittivity and Born charges with their ground state (12 atoms, 32 k-points): 73 s on 16 vCPUs (Intel Xeon).", "r²SCAN DFPT permittivity and Born charges with their ground state (12 atoms, 147 k-points, 10×10×10 k-mesh for the density and further k-points of its own for the field's response): 2.3 min on 16 vCPUs (AMD EPYC).", "Together these used 7.0 vCPU-hours."]}}